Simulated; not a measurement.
{"formula": "CaYMn2O6", "space_group": "Pmc2_1", "property": "magnetic ground state among collinear orders", "method": {"name": "r²SCAN+U (U = 1.7 eV on Mn)", "program": "dft", "known_error": "On oxides and halides with a U in our tests, it told rightly whether a magnet has a net moment or is an antiferromagnet in 158 of 184, missed measured ordered moments by 0.3 μB on average, and gave an order to 10 of 11 that really have none. Its competing phases and elements may have used any of our builds. Put on one zero, their energies agreed within 0.13 meV per atom in nine of ten, but about one magnetic run in fifty ended in another state."}, "notes": ["The moments are spins alone, and a site's is that within a sphere whose radius is about 0.4 of its atom's shortest bond.", "A label such as O2 counts that element's sites, in the structure's order.", "The polarisation is averaged over about 0.1 eV."], "caution": "Some of these results are doubtful; see the notes after them.", "structure": {"cell": {"a": 7.507, "b": 5.287, "c": 5.452}, "sites": [["Ca", "2a", 0, 0.2393, 0], ["Y", "2b", 0.5, 0.2626, 0.1098], ["Mn", "4c", 0.2469, 0.2469, 0.5511], ["O", "2a", 0, 0.3301, 0.5741], ["O", "2b", 0.5, 0.1592, 0.5253], ["O", "4c", 0.2154, 0.0517, 0.2497], ["O", "4c", 0.3035, 0.4579, 0.8424]], "relaxed_in": "r²SCAN+U (U = 1.7 eV on Mn)", "starting_structure": "a guess, made by putting other elements into another crystal's structure, and relaxing or resizing it with learned potentials"}, "values": {"magnetic_order": "ferromagnetic", "kind_of_order_is_decided_in_this_method": true, "net_moment_μB_per_formula_unit": 7.0, "magnetisation_T": 0.75, "site_moments_μB": {"Mn": 3.1, "O2": -0.03}, "spin_polarisation_at_fermi_level_percent": 100, "whole_band_gap_of_the_insulating_spin_eV": 3.76, "list_of_orders": [{"order": "parallel spins", "energy_meV_per_magnetic_atom": 0}, {"order": "spins opposed in none of the Mn–Mn pairs at 3.71 Å, none at 3.77 Å, all at 3.80 Å and none at 3.82 Å", "energy_meV_per_magnetic_atom": 28}, {"order": "spins opposed in all of the Mn–Mn pairs at 3.71 Å, none at 3.77 Å, none at 3.80 Å and none at 3.82 Å", "energy_meV_per_magnetic_atom": 29}, {"order": "spins opposed in all of the Mn–Mn pairs at 3.71 Å, none at 3.77 Å, all at 3.80 Å and none at 3.82 Å", "energy_meV_per_magnetic_atom": 51}, {"order": "spins opposed in all of the Mn–Mn pairs at 3.71 Å, all at 3.77 Å, all at 3.80 Å and all at 3.82 Å", "energy_meV_per_magnetic_atom": 284}]}, "ground_state": {"method": "r²SCAN+U", "program": "dft", "energy_above_hull_meV_per_atom": 0}, "notes_on_the_results": {"notes": ["By their coarse meshes of k-points, the list's energies can be several meV off.", "The pairs that O bridges at over 140° are Mn–O–Mn at 3.71 to 3.82 Å (149 to 153°).", "This is the lowest state found from 24 collinear starts. The list's distances and energies, per Mn, are from rougher runs with fewer k-points, on the structure relaxed from parallel spins. With the two compared states relaxed and with the full k-points, the best other state of short period (spins opposed in all of the pairs at 3.71 Å, none at 3.77 Å, all at 3.80 Å and none at 3.82 Å) lies 29 meV per Mn higher. An order that turns over less often, as with two layers up and two down, or unevenly, as with one spin in four, lies closer to parallel spins, at +25 meV per Mn with the full k-points, but isn't counted as the best other state. At least one more order whose period is longer than the shortest in its direction lies closer too, and isn't counted either. The list leaves out further states, from +69 up.", "The best other state, which lay at +51 meV per Mn in the rougher runs, has relaxed into a structure that differs from the ground state's by a strain of up to 1.6%. A start with parallel spins that is relaxed from there reaches no clearly lower form.", "The electrons with a U may settle in several states, and this is the lowest that a search found in this cell.", "It is a half-metal, with its gap in the minority spin.", "The crystal comes out as a metal with its U, which suits insulators: a U favours moments, and an order of charges or orbitals that would open a gap can be missed."]}}